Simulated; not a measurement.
{"step": "Ru(CH2CHCHCH2)(PhEt)* → Ru(CH2CHCHCH2)* + PhEt*", "covered_by": "H*, 12 in the cell, or 7.5 a nm²", "abbreviations": {"PhEt": "ethylbenzene, C8H10"}, "face": "Ru(0001)", "about": "Part of a network of reactions for the thermal atomic layer deposition of Ru on itself. The slab was cut from the crystal at rev-vdW-DF2's lattice (a = 2.711, c = 4.276 Å), and is 6.4 Å thick, with its lowest 50% of atoms held. In rev-vdW-DF2's tests of this slab with Cl, CO and an adatom, a finer k-mesh than the energies' moved an energy of adsorption by up to 0.01 eV (0.5%), a wider cell (where the site was the same) by 0.01 eV (0.6%), and more held layers by 0.07 eV (3.3%), where the percentages are of those energies' mean size.", "method": "Plane-wave PAW DFT in our DFT code. rev-vdW-DF2 made the structures and vibrations, from starts that learned potentials proposed, and r²SCAN+rVV10, optB88-vdW and RPBE are single points on those structures. optB88-vdW is close kin to rev-vdW-DF2, so their agreement shows little. RPBE has no dispersion, so it binds large fragments too weakly, to the slab and to each other. A star marks what is adsorbed. Energies are electronic, with no zero-point energy unless they say so. PET-MAD ran with D3 dispersion. The slab is Ru100, with its lowest 50 atoms held, in a cell of 1.59 nm² by 25 Å, with a dipole correction. Its k-mesh is 2×2 shifted for structures and 3×3 shifted for energies, which are extrapolated from a Gaussian smearing of 0.2 eV. Each energy had a search for lower electronic states. rev-vdW-DF2's also tested for a magnet, and the other methods have spin only where it found one. In a bond or a structure the slab's atoms are marked (s) and the layer's (l), and z is from the slab's highest atom under the layer alone. Atoms count as bonded within 1.22 times the sum of their covalent radii plus 0.1 Å, and hollows of different stacking aren't told apart. Wavenumbers are with the slab held still, so by the reduced mass the stretch of a bond to one of its atoms is too low, by up to about half where that atom is much the lighter. The layer is held still too, so the stretch of a heavy atom's bond to one of its light atoms can be several times too low. The layer's copies are spectators, and whatever the equation names is added to them. Every structure has that same count, which stay whole on the slab but are arranged anew, and its energy is taken against the layer alone, as its own search arranged it, which needn't be the lowest way. What is added can squeeze the spectators into the rest of a small cell, which can cost more than on a wide face at this coverage. Only a metal atom that is added, bare or in a complex, may bond to spectators, and not if one of its ligands is their like. Any other bond to one counts as another species, and so as another step. Whether such a layer would form, or last at a process's temperature, isn't tested here. Each reactant and product is at its lowest found, in a cell of its own with the whole layer. But Ru(CH2CHCHCH2)(PhEt)* was sought by landing the free molecule, so a lower form may lie behind a barrier. A path may pass through such a form, and the values still count from the given one.", "the_layer_alone_in_rev-vdW-DF2": {"copies_by_their_bonds": {"H to 3 Ru": 12}}, "search": "The learned potential PET-MAD began 32 scans, tried tops in 64 further arrangements of the spectators, and refined the lowest. A further search put DFT's top on the clean face among the spectators. Another search began from a low pose of Ru(CH2CHCHCH2)(PhEt)* that DFT had relaxed, and DFT also tried pulling that apart. DFT tried only the lowest few paths, and a lower one may exist. Moves between sites, of the spectators too, are taken to be faster than the step.", "known_errors": ["Against 15 barriers of small molecules on Ru, Rh, Ir and NiAl, derived from measurements (three are those of functionals that match molecular beams, one of them RPBE), the mean absolute error was 0.41 eV (46% of the mean size) in rev-vdW-DF2, 0.50 (55%) in r²SCAN+rVV10, 0.35 (39%) in optB88-vdW and 0.16 (18%) in RPBE. On average rev-vdW-DF2 put the 7 from the gas 0.56 eV (77%) too low, the 5 splittings on the surface 0.29 eV (31%) too low and the 3 recombinations 0.28 eV (22%) too high. In rev-vdW-DF2, 29 differences between them of over 0.2 eV (0.87 on average) were 58% off, and 86% had the right sign. So rev-vdW-DF2 missed our pass mark (0.2 eV and 25%, with differences under 50% off and 85% right in sign). RPBE met it. Trends between faces are barely tested. No measured case had a halogen, a precursor or a large ligand, or was on Mo or a silicide.", "In all 26 whole reactions that were checked against tabulated enthalpies (of metal halides, carbonyls and RuO₄), all four methods put the way from the gaseous precursor to the film too far uphill, by a mean 1.6 to 1.9 eV a molecule (47% to 57% of the mean size). Their spread doesn't show this error, and how it's shared among the steps is unknown.", "That check is of clean faces. Among spectators only two values were checked, water's binding among O on Ru and CO's barrier to burning among O on Rh (with 0.44 of a layer, against the measured 0.5), and the mean absolute error was 0.18 eV (20% of the mean size) in rev-vdW-DF2, 0.33 (37%) in r²SCAN+rVV10, 0.18 (21%) in optB88-vdW and 0.27 (30%) in RPBE. These are too few for a pass.", "A lower arrangement may exist. A fragment that is no step's reactant has seldom had such a start.", "Of 161 random states and tops on covered faces, a search twice as long from another seed found one lower by over 0.1 eV for 29 (18%), by 1.12 eV at most, and only a higher one for 25. It found one for 1 of the 2 that had none.", "In 14 random cases with no spin in the narrower cells, VASP's r²SCAN+rVV10 gave the saddles' heights over their two ends within 0.008 eV of this program's on average (1.0% of their mean size), and 0.04 eV at worst."], "outcome": "The top is a saddle that was converged on DFT's forces, with a negative curvature along its mode. DFT relaxations from its two sides gave the structures before and after it. Those could stop at 0.05 eV/Å, so either may be a shelf and no true minimum. The Ru–C distance is already 2.64 Å in the minimum before this saddle, as such a bond is stretched in the reactant too.", "top_above_the_reactants_eV": {"covered": {"rev-vdW-DF2": 0.04, "r²SCAN+rVV10": 0.03, "optB88-vdW": 0.03, "RPBE": 0.02, "range": "0.02 eV, of values near zero (0.01 eV without RPBE)"}}, "top_above_the_free_molecule_eV": {"covered": {"rev-vdW-DF2": -3.18, "r²SCAN+rVV10": -3.64, "optB88-vdW": -3.1, "RPBE": -0.31, "range": "3.33 eV, 130% of their mean size (0.54 eV without RPBE)", "signs": "agree"}, "clean": {"rev-vdW-DF2": -3.27, "r²SCAN+rVV10": -3.81, "optB88-vdW": -3.15, "RPBE": -0.32}}, "entrance": "PET-MAD pressed the molecule through the layer onto the slab and lifted it off in several ways, and DFT relaxed only the highest point of the lowest one or two, with the height of its centre held and springs that keep its bonds from stretching far, which can raise it. A point whose layer then moved by over 0.8 Å is passed over, so the easiest way in may be lower. It lay 2.9 Å from the slab, and at -0.65 eV against the free molecule in rev-vdW-DF2. So no clear barrier over the gas was seen, but the potential may hide one further in.", "rates": {"about": "By transition-state theory, at kT/h over the highest in free energy of the top and the two sides, with no tunnelling, diffusion or count of equivalent paths. Where two fragments meet, a constant is per site, and is to be multiplied by both coverages. The adsorbate's atoms vibrate harmonically on a rigid slab, with imaginary modes and those under 50 cm⁻¹ raised to that, which understates the entropy of what is loosely bound. They leave out the layer's own vibrations and the entropy of its arrangements. The products apart have no energy here, so no rise to them is counted.", "°C": [200, 300, 400], "forward": {"rev-vdW-DF2_zero_point_change_to_the_top_eV": -0.03, "rev-vdW-DF2_prefactor_over_the_top_at_300_°C_per_s": "5.1e+12", "log10_rate_constant_per_s": {"rev-vdW-DF2": [12.6, 12.6, 12.6], "r²SCAN+rVV10": [12.6, 12.6, 12.7], "optB88-vdW": [12.6, 12.7, 12.7], "RPBE": [12.8, 12.8, 12.8], "range": [0.2, 0.2, 0.2], "range_without_RPBE": [0.0, 0.1, 0.1]}}, "from_the_gas": {"about": "Of an ideal gas that is trapped at every collision, and then either leaves or takes this step, on 15 sites a nm². It assumes a free way to where the path begins, which may be a ready hole in the layer, so the real chance may be orders of magnitude lower.", "collisions_per_site_and_s_at_10_Pa": [5000.0, 4500.0, 4200.0], "log10_chance_per_collision_if_the_way_in_is_free": {"rev-vdW-DF2": [0.0, 0.0, 0.0], "r²SCAN+rVV10": [0.0, 0.0, 0.0], "optB88-vdW": [0.0, 0.0, 0.0], "RPBE": [-1.2, -1.8, -2.2], "range": [1.2, 1.8, 2.2], "range_without_RPBE": [0.0, 0.0, 0.0]}}}, "in_rev-vdW-DF2": {"apart": {"Ru(CH2CHCHCH2)(PhEt)*": "Ru to 3 Ru; C to 1 Ru (×6)"}, "along_the_path": {"before": {"eV_against_the_top_on_the_structures_mesh": -0.03, "parting_Ru1–C22_Å": 2.64, "bonded": "Ru to 3 Ru; C to 1 Ru (×6)"}, "top": {"eV_against_the_top_on_the_structures_mesh": 0.0, "parting_Ru1–C22_Å": 2.95, "bonded": "Ru to 3 Ru; C to 1 Ru (×6)"}, "after": {"eV_against_the_top_on_the_structures_mesh": -0.26, "parting_Ru1–C22_Å": 3.52, "bonded": "Ru to 3 Ru; H to 1 Ru; C to 1 Ru (×4)"}}, "at_the_top": {"bonds_to_the_slab_Å": {"Ru1–Ru(s)": [2.56, 2.58, 2.58], "C19–Ru(s)": [2.49], "C20–Ru(s)": [2.19], "C22–Ru(s)": [2.37], "C24–Ru(s)": [2.17], "C26–Ru(s)": [2.46], "C28–Ru(s)": [2.19]}, "own_bonds_Å": {"Ru1–C2": 2.2, "Ru1–C5": 2.19, "C2–C5": 1.42, "Ru1–C7": 2.19, "C5–C7": 1.43, "Ru1–C9": 2.2, "C7–C9": 1.42, "C12–C16": 1.54, "C16–C19": 1.51, "C19–C20": 1.43, "C20–C22": 1.46, "C22–C24": 1.46, "C24–C26": 1.43, "C19–C28": 1.45, "C26–C28": 1.45}, "bader_charge_e": -0.28, "bader_charges_e": {"Ru1": 0.31, "C2": -0.13, "C5": -0.1, "C7": -0.1, "C9": -0.12, "C12": 0.03, "C16": 0.02, "C19": -0.07, "C20": -0.12, "C22": -0.14, "C24": -0.11, "C26": -0.1, "C28": -0.11}, "work_function_eV": {"the_layer_alone": 5.31, "with_it": 4.09}, "wavenumbers_cm-1": "64i 43 48 65 71 92 98 111 121 130 140 189 220 256 263 274 337 345 350 413 424 455 458 474 495 535 599 626 685 718 735 750 753 774 799 829 850 857 883 895 902 919 921 940 953 974 1017 1032 1033 1039 1043 1115 1151 1164 1205 1231 1260 1286 1321 1350 1355 1360 1364 1375 1399 1422 1425 1439 1446 1456 1456 2438 2469 2945 2962 3013 3024 3026 3031 3031 3032 3048 3049 3056 3064 3108 3111", "to_the_nearest_spectators_Å": ["H27–H(l) 2.41", "H10–H(l) 2.57", "H3–H(l) 2.57"], "structure_Å": "Ru1 0.00 0.00 2.04; C2 -1.41 -1.24 3.19; H3 -1.07 -2.27 3.04; H4 -2.48 -1.10 3.06; C5 -0.72 -0.37 4.07; H6 -1.26 0.44 4.58; C7 0.71 -0.34 4.08; H8 1.20 0.49 4.60; C9 1.44 -1.19 3.21; H10 1.15 -2.23 3.05; H11 2.51 -1.00 3.09; C12 2.44 6.44 4.02; H13 2.14 5.70 4.77; H14 1.71 7.26 4.03; H15 3.41 6.86 4.31; C16 2.55 5.78 2.64; H17 3.39 5.06 2.63; H18 2.86 6.64 1.96; C19 1.29 5.10 2.18; C20 1.25 3.67 2.15; H21 2.12 3.12 2.53; C22 -0.01 2.95 2.03; H23 -0.03 1.96 2.60; C24 -1.24 3.72 2.13; H25 -2.14 3.23 2.52; C26 -1.19 5.15 2.11; H27 -2.09 5.69 2.40; C28 0.06 5.87 2.12; H29 0.06 6.86 2.59; Ru(s) -1.39 -0.76 -0.01; Ru(s) 1.38 -0.77 -0.01; Ru(s) -0.01 1.63 0.07; Ru(s) 1.40 3.93 -0.01; Ru(s) -1.41 3.92 -0.02; Ru(s) 0.01 6.28 -0.02; H(l) -4.08 5.48 1.05; H(l) 1.33 -3.84 1.06; H(l) -1.41 -3.87 1.05"}}, "doubts": ["Some of these results are doubtful; see the notes after them."], "notes_on_the_results": {"doubts": ["Ru(CH2CHCHCH2)(PhEt)* on the clean face is 0.16 eV higher in rev-vdW-DF2 in the lowest pose found with no bond past the usual limit."]}, "run_times": ["a search for a fragment's layers with the learned potential PET-MAD (138 atoms): 2,236 s on 16 vCPUs (AMD EPYC).", "anneals by molecular dynamics, and relaxations with a learned potential, and not DFT (112 atoms): 96 s on one shared H100.", "relaxations with a learned potential, and not DFT (112 atoms): 1 s on one shared H100.", "rev-vdW-DF2 relaxation of a slab in our DFT code, 4 runs (112 atoms): 59 to 76 s each on 16 vCPUs (AMD EPYC).", "rev-vdW-DF2 single point on a slab in our DFT code, with a search for lower electronic states, 4 runs (112 to 141 atoms): 41 to 1,098 s each on 16 vCPUs (AMD EPYC).", "a search for a fragment's poses with the learned potential PET-MAD (129 atoms): 1,349 s on 16 vCPUs (AMD EPYC).", "a search for a step's saddles with the learned potential PET-MAD, 4 runs (129 to 141 atoms): 2,227 to 3,765 s each on 16 vCPUs (AMD EPYC, Intel Xeon).", "a search for a fragment's poses among spectators with the learned potential PET-MAD (141 atoms): 1,315 s on 16 vCPUs (AMD EPYC).", "rev-vdW-DF2 search for a saddle and its ends in our DFT code, with the learned potential PET-MAD choosing the steps, 5 runs (141 atoms): 975 to 11,550 s each on 16 vCPUs (AMD EPYC, Intel Xeon).", "r²SCAN+rVV10 single point on a slab in our DFT code, with a search for lower electronic states, 2 runs (112 to 141 atoms): 263 to 649 s each on 16 vCPUs (AMD EPYC, Intel Xeon).", "optB88-vdW single point on a slab in our DFT code, with a search for lower electronic states, 2 runs (112 to 141 atoms): 121 to 136 s each on 16 vCPUs (AMD EPYC).", "RPBE single point on a slab in our DFT code, with a search for lower electronic states, 2 runs (112 to 141 atoms): 62 to 95 s each on 16 vCPUs (AMD EPYC).", "rev-vdW-DF2 force constants of an adsorbate by finite differences in our DFT code, 5 runs (141 atoms): 1,326 to 2,458 s each on 16 vCPUs (AMD EPYC, Intel Xeon)."]}